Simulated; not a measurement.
{"what": "Modifying a surface, as before an etch: added Cl, on bare tetragonal W₂N(001), of the β-Mo₂N type", "coverage": "16 Cl atoms in the cell, which is 10.9 per nm², or 2 for each (1×1) cell of the unreconstructed face", "series": "The coverage changes, through 1, 4, 8, 12, 16 and 24 in the cell.", "method": "Plane-wave PAW DFT in our DFT code, with a smooth cutoff centred on 570 eV, a Γ-centred 3×3 mesh, a dipole correction, and Gaussian smearing of 0.2 eV, extrapolated to zero. Slabs and gases were relaxed in r²SCAN+rVV10. RPBE and rev-vdW-DF2 are single points on the r²SCAN+rVV10 structures and lattice, and of those only rev-vdW-DF2 has dispersion. The cell keeps the untreated lattice, so a modified layer can be strained. Energies have no zero-point, thermal or spin–orbit terms, and none is a barrier. Each slab's energy had a search for lower electronic states, spin-polarised ones included. Each gas is the lowest of a few shapes, in each functional's own lowest spin, which needn't be the measured ground state.", "starting_surface": "W₆₄N₃₂, over 146.5 Å². The slab was cut from the bulk crystal, with 4 atomic layers. The lowest 2 are held at the bulk's places. The best arrangements from annealing with the learned potential PET-MAD-S were at most 0.01 eV lower in DFT. This ordered crystal is a model of the cubic phase, whose N atoms are disordered.", "search": "Basin hopping with short anneals, on the learned potentials PET-MAD-XS and PET-MAD-S (1.6), which have no spin, tried 28,028 structures, with the added atoms on the surface, in its bonds and beneath it. From the lowest, 400 more were tried on another learned potential. The surface's own atoms could move, but none was added or lost. A structure didn't count if a molecule had come off, if two like added atoms had bonded, if one lay among the held atoms, or if it stood over 6 Å above the starting top. DFT calculated 13 of them and relaxed 5, with PET-MAD-S choosing the optimiser's steps. 7 others went uncalculated, for want of time. The lowest in this cell needn't be the real surface's form, nor one that it can reach.", "known_errors": "This surface's values haven't been checked against measurements. On elemental metals, r²SCAN+rVV10 overbound 14 measured adatoms by a mean 12% of their bonds (0.41 eV), and RPBE erred by 5%. Against nine measured enthalpies of reactions among main-group gases, the bare electronic energies were off by a mean 2% (0.16 eV) in r²SCAN+rVV10, 8% in RPBE, 5% in rev-vdW-DF2 and 2% in HSE06. Against four of tungsten's fluorides, which also lack spin–orbit coupling, r²SCAN+rVV10 overbound by a mean 7% (0.9 eV). Removal energies haven't been checked against measurements, and aren't etch rates. They can jump by several eV between coverages, with how well the hole heals. Of about 1,600 whose remaining atoms another calculation also reached, a fifth were over 10% lower with the rest in its lowest known form. RPBE's removal energies can be far below the others'. In one test each on Si, TiN and HfO₂, relaxing the slabs in RPBE at its own volume raised them by 1, 5 and 19% (up to 0.65 eV), which closed under a fifth of that difference. A second search, twice as hard and from another seed, ended over 0.05 eV a cell above or below the first in 3 of 78 plain overlayers, and in 33 of 76 rebuilt layers. Those 33 differed by a median 3% of the mean reaction energy (0.04 eV), and four by over 10%. On the same structures and one k-point, VASP differed from our DFT code by a mean 0.7% in both 173 reaction energies (0.01 eV) and 100 removal energies (0.03 eV).", "doubts": ["Some of these results are doubtful; see the notes after them."], "lowest_structure_in_r²SCAN+rVV10": "The added atoms lie on the surface, and break none of its back bonds.", "reaction_energies_eV (negative is downhill)": [{"reaction": "1/2 Cl₂(g) → Cl(surface)", "mean_from_the_starting_surface": {"r²SCAN+rVV10": -2.6, "RPBE": -1.79, "rev-vdW-DF2": -2.35}, "methods_on_its_sign": "they agree", "mean_from_12_to_16_in_the_cell": {"r²SCAN+rVV10": -1.48, "RPBE": -0.6, "rev-vdW-DF2": -1.36}}, {"reaction": "Cl(g) → Cl(surface)", "mean_from_the_starting_surface": {"r²SCAN+rVV10": -3.91, "RPBE": -3.08, "rev-vdW-DF2": -3.77}, "methods_on_its_sign": "they agree"}, {"reaction": "HCl(g) → Cl(surface) + 1/2 H₂(g)", "mean_from_the_starting_surface": {"r²SCAN+rVV10": -1.64, "RPBE": -0.88, "rev-vdW-DF2": -1.49}, "methods_on_its_sign": "they agree"}], "taking_off_an_atom": {"about": "The energy to take one atom of the surface into the gas, alone or with ligands from within 5 Å. PET-MAD-S ranked up to 12 unlike atoms that have enough within that reach, mostly with only their own and the nearest others, and DFT relaxed what the easiest of those left behind. That had no further search, so each value is an upper bound on its reaction's energy in this cell. A lone atom was taken from a modified site. Bonds and moves are net changes, since a like atom can drop into the hole. Only these products were tried.", "from_this_surface": [{"leaves_as": "WCl(g)", "its_unpaired_electrons_in_r²SCAN+rVV10": 5, "energy_eV": {"r²SCAN+rVV10": 6.97, "RPBE": 5.11, "rev-vdW-DF2": 7.37}, "methods_on_the_sign": "they agree", "bonds_cut": {"W–N": 3}, "its_ligands": "It had 1 of its 1 ligand already.", "atoms_tried": 4, "largest_move_of_the_rest_Å": 0.59, "doubts": ["Some of these results are doubtful; see the notes after them."], "notes_on_the_results": {"doubts": ["It's magnetic in r²SCAN+rVV10 (2.8 μB over all atoms) but hardly or not at all in RPBE, so that may be r²SCAN's known excess of magnetism."]}}, {"leaves_as": "WCl₅(g)", "its_unpaired_electrons_in_r²SCAN+rVV10": 1, "energy_eV": {"r²SCAN+rVV10": 4.13, "RPBE": 0.18, "rev-vdW-DF2": 4.07}, "methods_on_the_sign": "they agree", "bonds_cut": {"W–W": 2, "W–N": 2, "W–Cl": 4}, "net_bonds_gained_by_the_rest": {"W–Cl": 5}, "its_ligands": "It had 1 of its 5 ligands, and took 4 from other atoms.", "atoms_tried": 2, "largest_move_of_the_rest_Å": 1.51, "doubts": ["Some of these results are doubtful; see the notes after them."], "with_the_rest_in_its_lowest_known_form": {"about": "Another calculation reached a lower structure of the remaining atoms, by taking WCl off the surface with added Cl (12 in the cell). Getting there from this one may take several hops, which weren't calculated, or only another order of the spins.", "energy_eV": {"r²SCAN+rVV10": 2.97, "RPBE": -1.08, "rev-vdW-DF2": 2.96}, "doubts": ["Some of these results are doubtful; see the notes after them."], "notes_on_the_results": {"doubts": ["It's magnetic in r²SCAN+rVV10 (3.2 μB over all atoms) but hardly or not at all in RPBE, so that may be r²SCAN's known excess of magnetism.", "In r²SCAN+rVV10 the program warned of: unconfirmed state.", "In RPBE the program warned of: unconfirmed state.", "In rev-vdW-DF2 the program warned of: unconfirmed state."]}}, "notes_on_the_results": {"doubts": ["It's magnetic in r²SCAN+rVV10 (3.0 μB over all atoms) but hardly or not at all in RPBE, so that may be r²SCAN's known excess of magnetism.", "In r²SCAN+rVV10 the program warned of: unconfirmed state.", "In RPBE the program warned of: unconfirmed state.", "In rev-vdW-DF2 the program warned of: unconfirmed state."]}}], "from_the_starting_surface": [{"leaves_as": "W(g)", "its_unpaired_electrons_in_r²SCAN+rVV10": 6, "energy_eV": {"r²SCAN+rVV10": 8.07, "RPBE": 7.47, "rev-vdW-DF2": 8.79}, "methods_on_the_sign": "they agree", "bonds_cut": {"W–N": 3}, "atoms_tried": 3, "largest_move_of_the_rest_Å": 0.22, "doubts": ["Some of these results are doubtful; see the notes after them."], "notes_on_the_results": {"doubts": ["It's magnetic in r²SCAN+rVV10 (3.2 μB over all atoms) but hardly or not at all in RPBE, so that may be r²SCAN's known excess of magnetism."]}}]}, "the_modified_layer": {"about": "All in r²SCAN+rVV10, as means over each group. For the surface's own atoms, two numbers are the values before and after the modification. Bonds are judged by distance. A back bond joins two of the starting surface's atoms, other than H and terminal groups, and counts as broken once it's 25% longer or another atom has gone into it. ICOHP (more negative for a stronger covalent bond, and not a bond energy) and the bond order ICOBI come from our DFT code's own, still provisional projection, and compare only between bonds of the same elements. Bader's charges are left out where their basins are in doubt. Löwdin's depend on the projection, and show only trends.", "added_atoms": [{"atoms": "16 Cl, bonded to 1 W", "height_over_those_Å": 2.24, "Bader_charge_e": -0.45, "Löwdin_charge_e": -0.16, "Cl–W": {"length_Å": 2.261, "range_Å": [2.23, 2.29], "ICOHP_eV": -5.46, "ICOBI": 0.89}}], "lowest_and_highest_added_atom_over_the_starting_top_Å": [1.89, 2.03], "mean_distance_to_the_nearest_like_added_atom_Å": {"Cl": 3.04}, "the_surface's_atoms": [{"atoms": "16 W, bonded to 1 Cl of the added atoms", "rise_Å": 0.04, "Bader_charge_e": [0.82, 1.28], "change_of_Löwdin_charge_e": 0.18, "back_bonds_an_atom": {"before": 3.5, "kept": 3.5}, "kept_back_bonds": {"to": "N, W", "length_Å": [2.292, 2.296], "ICOHP_eV": [-3.73, -3.6], "ICOBI": [0.6, 0.54]}}], "broken_back_bonds_in_the_cell": 0, "the_cell's_net_and_summed_absolute_moments_μB": {"before": [0.0, 3.0], "after": [0.0, 2.6], "note": "2.5 of that last sum lies on the held atoms at the slab's back, and not in the modified layer."}}, "levels_eV": {"work_function_before_and_after": {"r²SCAN+rVV10": [3.89, 5.75], "RPBE": [3.71, 5.46], "rev-vdW-DF2": [4.19, 5.75]}, "its_change": {"r²SCAN+rVV10": 1.87, "RPBE": 1.75, "rev-vdW-DF2": 1.55}}, "other_structures": {"others_that_r²SCAN+rVV10_relaxed_to_within_0.01_to_0.2_eV_a_cell": 2, "some_with_other_sites_or_bonds (which needn't be the next lowest)": [{"r²SCAN+rVV10_energy_above_this_one_eV_a_cell": 0.47, "added_atoms": "9 Cl bonded to 2 W; 4 Cl bonded to 1 W; 3 Cl bonded to 3 W. Broken bonds of the surface's own: 17. New ones: 9."}]}, "structure": {"about": "Relaxed in r²SCAN+rVV10, in Cartesian Å, and without its 48 deepest atoms.", "cell": [[12.103, 0.0, 0.0], [0.0, 12.103, 0.0], [0.0, 0.0, 26.0]], "added": ["Cl 4.79 4.28 10.37", "Cl 4.79 10.33 10.37", "Cl 7.30 7.82 10.37", "Cl 7.30 1.77 10.37", "Cl 10.84 10.33 10.37", "Cl 10.84 4.28 10.37", "Cl 1.25 1.77 10.37", "Cl 1.25 7.82 10.37", "Cl 7.79 10.82 10.25", "Cl 7.79 4.77 10.25", "Cl 1.74 4.77 10.25", "Cl 1.74 10.82 10.25", "Cl 4.30 1.28 10.24", "Cl 10.36 1.28 10.24", "Cl 4.30 7.33 10.24", "Cl 10.36 7.33 10.24"], "others": ["W 4.60 10.51 8.16", "W 4.60 4.46 8.16", "W 7.49 7.63 8.16", "W 10.65 4.46 8.16", "W 10.65 10.51 8.16", "W 7.49 1.57 8.16", "W 1.44 7.63 8.16", "W 1.44 1.57 8.16", "N 12.10 12.09 8.09", "N 12.10 6.04 8.09", "N 6.05 6.04 8.09", "N 6.05 12.09 8.09", "N 3.02 3.02 8.09", "N 3.02 9.07 8.09", "N 9.07 3.02 8.09", "N 9.07 9.07 8.09", "W 7.60 4.58 7.97", "W 1.55 4.58 7.97", "W 4.50 1.48 7.97", "W 7.60 10.63 7.97", "W 1.55 10.63 7.97", "W 4.50 7.53 7.97", "W 10.56 7.53 7.97", "W 10.56 1.48 7.97", "W 3.02 12.10 6.35", "W 3.02 6.05 6.35", "W 9.08 6.05 6.35", "W 9.08 12.10 6.35", "W 6.05 3.03 6.32", "W 6.05 9.08 6.32", "W 0.00 3.03 6.32", "W 0.00 9.08 6.32", "N 4.53 4.55 6.04", "N 4.53 10.60 6.04", "N 10.58 10.60 6.04", "N 10.58 4.55 6.04", "N 1.52 7.56 6.04", "N 7.57 7.56 6.04", "N 7.57 1.51 6.04", "N 1.52 1.51 6.04", "W 6.05 6.05 5.98", "W 6.05 12.10 5.98", "W 0.00 12.10 5.98", "W 0.00 6.05 5.98", "W 3.02 3.03 5.98", "W 3.02 9.08 5.98", "W 9.08 9.08 5.98", "W 9.08 3.03 5.98"]}, "notes_on_the_results": {"doubts": ["It's magnetic in r²SCAN+rVV10 (2.6 μB over all atoms) but hardly or not at all in RPBE, so that may be r²SCAN's known excess of magnetism.", "Of the starting surface: It's magnetic in r²SCAN+rVV10 (3.0 μB over all atoms) but hardly or not at all in RPBE, so that may be r²SCAN's known excess of magnetism."]}, "run_times": ["r²SCAN+rVV10 relaxation of the starting surface in our DFT code, with other functionals' single points (96 atoms): 5,191 s on 16 vCPUs (AMD EPYC).", "r²SCAN+rVV10 relaxations of a gas in our DFT code, with other functionals' single points, 7 runs (1 to 6 atoms): 29 to 1,765 s each on 8 vCPUs (AMD EPYC).", "relaxations with the treatment undone, on the learned potential PET-MAD-S (1.6): 36 s on 32 vCPUs (AMD EPYC 9755).", "r²SCAN+rVV10 relaxations of the surfaces that products leave behind, in our DFT code, with other functionals' single points (95 atoms): 3,436 s on 32 vCPUs (AMD EPYC).", "basin hopping on the learned potentials PET-MAD-XS and PET-MAD-S (1.6), 2 runs (112 atoms): 2,319 to 3,320 s each on 16 vCPUs (AMD EPYC, Intel Xeon).", "random changes to structures, with no calculation, 2 runs: 8 to 9 s each on 4 vCPUs (Intel Xeon).", "relaxations with a learned potential, and not DFT, 2 runs (112 atoms): 17 s each on one shared H100.", "r²SCAN+rVV10 relaxations of a coverage's candidates in our DFT code, with other functionals' single points (112 atoms): 17,936 s on 32 vCPUs (AMD EPYC).", "r²SCAN+rVV10 relaxations of the surfaces that products leave behind, in our DFT code, with other functionals' single points (106 atoms): 10,281 s on 60 vCPUs (AMD EPYC).", "a look for atoms to remove, on the learned potential PET-MAD-S (1.6): 35 s on 32 vCPUs (AMD EPYC 9755)."]}